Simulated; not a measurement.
{"formula": "La4AgGeN", "space_group": "Cmcm", "property": "electric field gradients and quadrupole couplings", "method": {"name": "r²SCAN", "program": "dft", "known_error": "In our tests on 74 crystals, 83 quadrupole couplings of various elements lay typically 10% from the measured ones, and within 25% four times in five, though small ones can be far off."}, "notes": ["The gradients are for atoms at rest. Vzz is the tensor's principal value of largest size. A coupling is the size of eQVzz/h, for the isotope's tabulated quadrupole moment Q (Stone, IAEA, INDC(NDS)-0833, 2021). A site's number counts its element's sites in the structure's order."], "caution": "Some of these results are doubtful; see the notes after them.", "values": {"sites": {"La1": {"Vzz_1e21_V_per_m2": -15.1, "asymmetry": 0.37, "isotope": "139La", "quadrupole_coupling_size_MHz": 75.2, "highest_NQR_line_MHz": 15.9}, "La2": {"Vzz_1e21_V_per_m2": 4.76, "asymmetry": 0.61, "isotope": "139La", "quadrupole_coupling_size_MHz": 23.7, "highest_NQR_line_MHz": 4.89}, "La3": {"Vzz_1e21_V_per_m2": -24.0, "asymmetry": 0.51, "isotope": "139La", "quadrupole_coupling_size_MHz": 119, "highest_NQR_line_MHz": 24.9}, "Ag": {"Vzz_1e21_V_per_m2": 21.6, "asymmetry": 0.04}, "Ge": {"Vzz_1e21_V_per_m2": -3.31, "asymmetry": 0.23, "isotope": "73Ge", "quadrupole_coupling_size_MHz": 15.7, "highest_NQR_line_MHz": 2.6}, "N": {"Vzz_1e21_V_per_m2": 2.38, "asymmetry": 0.02, "Vzz_axis": "along b (towards a neighbouring La)", "isotope": "14N", "quadrupole_coupling_size_MHz": 1.18, "highest_NQR_line_MHz": 0.89}}}, "structure": {"cell": {"a": 7.182, "b": 15.177, "c": 7.174}, "sites": [["La", "4c", 0, 0.0753, 0.25], ["La", "4c", 0, 0.4258, 0.25], ["La", "8d", 0.25, 0.25, 0], ["Ag", "4c", 0, 0.6163, 0.25], ["Ge", "4c", 0, 0.8743, 0.25], ["N", "4c", 0, 0.2451, 0.25]], "relaxed_in": "r²SCAN", "starting_structure": "a calculated one from the Alexandria database"}, "ground_state": {"method": "r²SCAN", "program": "dft", "energy_above_hull_meV_per_atom": 52, "magnetic_order": "none"}, "notes_on_the_results": {"notes": ["By Löwdin's projections, N's p orbital along the axis of Vzz holds 1.32 electrons, and the two across it 1.39 each on average. These counts move charge from anions to cations, so they compare only between sites with like neighbours, and to about 0.03 electron. In our tests an imbalance of under 0.2 electron followed the gradient poorly.", "At La1, La2, La3, Ag and Ge, a coarser mesh of k-points may change the gradient by up to a quarter, or by 0.04 × 10²¹ V/m² where it is small.", "The remaining notes are on the crystal's structure and ground state.", "The ground state's bands, in r²SCAN, touch or overlap only slightly, and that functional can close a real gap."]}, "run_times": {"this_property": ["r²SCAN single point with electric field gradients, 2 runs (14 atoms): 16 s (256 k-points) and 27 s (504 k-points) on 16 vCPUs (AMD EPYC).", "r²SCAN single point (14 atoms, 256 k-points): 27 s on 16 vCPUs (AMD EPYC).", "Together these used 19 vCPU-minutes."]}}